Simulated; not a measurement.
{"formula": "AgCuRuO4", "space_group": "Imma", "property": "magnetocrystalline anisotropy and orbital moments", "method": {"name": "r²SCAN with spin–orbit coupling, by second variation with a local stand-in for r²SCAN's exchange–correlation kernel in the spins' response", "program": "dft", "known_error": "On insulators with first-row d³ or high-spin d⁵ ions in our tests, it missed the measured anisotropy by up to 0.35 meV per magnetic atom."}, "notes": ["These values belong to the calculated collinear order, which may well not be the real one, and another order would have others.", "The finest k-mesh has 1,960 points, with 101 empty bands and a smearing of 0.1 eV.", "An element's sites are numbered as they come in the structure.", "The remaining notes are on the crystal's structure and ground state.", "r²SCAN+U can choose the wrong magnetic order, or give one to a crystal that really has none.", "Where Cu is beyond divalent, the gap and the moments can be false: r²SCAN with a U gave both to LaCuO₃, whose films are paramagnetic metals (Wang et al., arXiv:2504.07369, 2025)."], "caution": "Some of these results are doubtful; see the notes after them.", "structure": {"cell": {"a": 5.648, "b": 6.005, "c": 10.033}, "sites": [["Ag", "4e", 0, 0.25, 0.6678], ["Cu", "4c", 0.25, 0.25, 0.25], ["Ru", "4a", 0, 0, 0], ["O", "8h", 0, 0.0411, 0.1951], ["O", "8i", 0.2247, 0.25, 0.9914]], "relaxed_in": "r²SCAN+U (U = 3 eV on Cu)", "starting_structure": "a calculated one from the Alexandria database"}, "values": {"anisotropy_constant_MJ_per_m3": null}, "ground_state": {"method": "r²SCAN+U", "program": "dft", "energy_above_hull_meV_per_atom": 25, "magnetic_order": "ferrimagnetic"}, "notes_on_the_results": {"notes": ["None of the figures below is given as a value, since r²SCAN loses the gap that the crystal has in its ground state.", "Spin–orbit coupling is added to the collinear state by second variation. In r²SCAN the spin moments within atomic spheres are Ag 0.08, Cu −0.47, Ru 1.44, O1 −0.03, O2 0.23 μB. This calculation leaves out the U, so its moments and gap differ from the ground state's. The net spin moment gives μ₀M = 0.27 T. The magnetic atoms are taken to be those of Cu and Ru.", "The easiest direction comes out as c. Spins along a cost 0.51 meV per magnetic atom more, and along b, the hardest, 0.65. The barrier between the first two is K = 1.94 MJ/m³, to within about 0.01 from the k-points and their smearing.", "Orbital moments within atomic spheres, in second variation, with the spins along c and then along a, and positive where parallel to the atom's spin: Ag 0.009 and 0.009; Cu 0.051 and 0.025; Ru −0.008 and −0.015; O1 −0.002 and −0.004; O2 0.008 and 0.005 μB.", "In the calculated order, spins are parallel out to 3.00 Å, and opposed in all of the Cu–Ru pairs at 3.25 Å. The real crystal's pattern can be another.", "The remaining notes are on the crystal's structure and ground state.", "The crystal has moments on Ru, which has no U, and in our tests on such compounds so narrow a gap in r²SCAN+U was typically a seventh of HSE06's.", "The ground state leaves out spin–orbit coupling, which is strong on Ru, and can change or remove the moments, and with them the order and any gap."]}, "run_times": {"this_property": ["r²SCAN single point with force-theorem magnetic anisotropy, 2 runs (14 atoms, 245 k-points, spin-polarised): 38 s and 1.8 min (1,960-point k-mesh for the non-self-consistent bands) on 16 vCPUs (AMD EPYC).", "pymatgen, Ewald sums of magnetic dipoles: 1 s on 4 vCPUs (AMD EPYC).", "Together these used 39 vCPU-minutes."]}}